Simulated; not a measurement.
{"formula": "Rb3KW2S8", "space_group": "P-3m1", "property": "band gap", "method": {"name": "HSE06, without phonons or spin–orbit coupling, but for the values that name the coupling", "program": "dft", "known_error": "In our tests on 150 semiconductors to which it gave 1 to 4 eV, HSE06 missed the measured gap by 0.3 eV on average, and was up to about 1 eV too narrow in ionic ones."}, "notes": ["The change that spin–orbit coupling makes to the gap is from HSE06 made self-consistent with it."], "structure": {"cell": {"a": 7.316, "c": 9.564}, "sites": [["Rb", "1a", 0, 0, 0], ["Rb", "2d", "1/3", "2/3", 0.3614], ["K", "1b", 0, 0, 0.5], ["W", "2d", "1/3", "2/3", 0.7944], ["S", "2d", "1/3", "2/3", 0.0204], ["S", "6i", 0.171, 0.829, 0.7139]], "relaxed_in": "r²SCAN+rVV10", "starting_structure": "a calculated one from the Alexandria database"}, "values": {"band_gap_eV": 2.94, "gap_type": "indirect", "valence_top_at": "Γ", "conduction_bottom_at": "M", "least_direct_gap_eV": 3.01, "least_direct_gap_at": "M", "band_gap_with_spin_orbit_eV": 2.93, "least_direct_gap_with_spin_orbit_eV": 3.0}, "ground_state": {"method": "r²SCAN+rVV10", "program": "dft", "energy_above_hull_meV_per_atom": 66, "band_gap_eV": 2.34, "band_gap_with_spin_orbit_eV": 2.33, "magnetic_order": "none"}, "run_times": {"this_property": ["HSE06 single point with band energies, 2 runs (14 atoms): 13 s (18 k-points, bands at 1 k-point) and 29 s (36 k-points, bands at 4 k-points) on 16 vCPUs (Intel Xeon).", "HSE06+SOC single point with band energies (14 atoms, 18 k-points, bands at 1 k-point): 46 s on 32 vCPUs (AMD EPYC).", "Together these used 36 vCPU-minutes."]}}